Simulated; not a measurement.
{"formula": "NpB2O6", "space_group": "C2", "property": "Bader charges", "method": {"name": "r²SCAN+rVV10, with Bader's analysis of the density", "program": "our DFT code", "known_error": "In our tests on over 100 crystals, our DFT code's and VASP's mean charges of an element differed by 0.01 e in the median, and by about 0.3 e at most, in perchlorates, where our DFT code's match a calculation with all the electrons."}, "notes": ["Sites are numbered by element in the order of the structure's list, and are given only where an element's atoms differ by 0.05 e or more.", "A Bader charge is not an oxidation state: in a salt it's usually smaller, and in an alloy it also counts how the atoms share the space.", "Our own script averages the atoms' charges, and gives any maximum of the density on a bond between two like atoms of a non-metal or metalloid to those atoms.", "The values leave out spin–orbit coupling.", "The remaining notes are on the crystal's structure and ground state.", "A partly filled 5f shell has several states in r²SCAN, and a calculation can end in one that is up to 0.1 eV per atom above the lowest, with another gap and another ranking of the magnetic orders.", "The ground state's moments on neptunium are the spins alone, without the orbital moments that spin–orbit coupling brings. The real moments on neptunium, and their order, may be quite different, or they may vanish.", "r²SCAN puts the filled 5f levels of neptunium too high and the empty ones too low, so the real gap may be much wider than r²SCAN's, as it was by 1.5 to 2 eV in our tests of three dioxides.", "With spin–orbit coupling a gap in r²SCAN+rVV10 is usually too narrow, so it needn't be nearer the real one than the gap without.", "r²SCAN+rVV10 can choose the wrong magnetic order, or give one to a crystal that really has none."], "caution": "The crystal's structure or ground state is in some doubt; see the notes after the results.", "structure": {"cell": {"a": 10.246, "b": 4.152, "c": 5.551, "beta": 108.33}, "sites": [["Np", "2a", 0, 0, 0], ["B", "4c", 0.1988, 0.5941, 0.3988], ["O", "4c", 0.0946, 0.4833, 0.2076], ["O", "4c", 0.1134, 0.9952, 0.821], ["O", "4c", 0.2148, 0.9251, 0.4009]], "relaxed_in": "r²SCAN+rVV10", "starting_structure": "a guess, made by putting other elements into another crystal's structure, and relaxing or resizing it with learned potentials"}, "values": {"mean_charges_e": {"Np": 2.95, "B": 2.43, "O": -1.3}, "charges_of_unlike_sites_e": {"O1": -1.45, "O2": -0.85, "O3": -1.62}, "mean_basin_volumes_Å3": {"Np": 14.4, "B": 1.5, "O": 15.7}}, "ground_state": {"method": "r²SCAN+rVV10", "program": "our DFT code", "energy_above_hull_meV_per_atom": 0, "magnetic_order": "antiferromagnetic", "kind_of_order_is_decided_in_this_method": false}, "notes_on_the_results": {"notes": ["The remaining notes are on the crystal's structure and ground state.", "The magnetic order is undecided, since the lowest states are too close to rank with confidence.", "The gap depends on the order: in r²SCAN+rVV10 and on the same k-points, another state, with a net moment of 1.0 μB per formula unit, has a gap that is 0.12 eV narrower."]}, "run_times": {"this_property": ["Our DFT code, r²SCAN+rVV10 single point with Bader charges (18 atoms, 192 k-points, spin-polarised): 1.8 min on 16 vCPUs (Intel Xeon)."]}}